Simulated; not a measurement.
{"formula": "CeO2", "space_group": "Fm-3m", "property": "a dopant's or impurity's charge states, levels and formation energy", "of": {"defect": "interstitial Fe"}, "series": ["Guests between the atoms in CeO2 (Fm-3m)", "Fe between the atoms in different crystals"], "results": {"r²SCAN": {"method": {"name": "r²SCAN supercell at one k-point, searched from several starting structures in PBEsol, corrected for its size, and set against HSE06's band edges, with the energies of the states that are stable or nearly so from a larger supercell of 117 atoms", "program": "VASP 6.6.1 for the supercells and the alignment of the band edges, and our DFT code for the host's permittivities, gap in HSE06 and competing phases, with our own scripts for the search, the relaxations and the size correction", "known_error": "As it's run here, against 10 measured levels of interstitials (all in Si or Ge), this method was 0.08 eV off on average, or 7% of the gap (18% at worst), where guessing mid-gap is 27% off. Any that it didn't find in the gap (2) count as at its edge. That passed our mark. The tests of the method as it's run here weren't blind: the calculation, and our rules for which values count, were refined after results on those cases had been seen, though nothing was fitted to them. Formation energies were checked only for 8 interstitial 3d metals in Si, and were 0.43 eV (16%) from measured ones on average, and mostly too low.", "formation_energies": "They are VASP's, all lowered by 0.07 eV, which is our DFT code's difference from it on single points at a charge of +2, each with its own elements. That is because VASP's PAW files here are lighter. At a charge of +6 the shifted energy still lies about 0.50 eV above our DFT code's."}, "values": {"host_band_gap_in_HSE06_eV": 3.63, "stable_charges": [6, 5, 4, 3, 2, 1, 0], "further_charges_may_be_stable": true, "transition_levels": [{"charges": "+6/+5", "above_valence_band_eV": 0.28, "below_conduction_band_eV": 3.35}, {"charges": "+5/+4", "above_valence_band_eV": 0.67, "below_conduction_band_eV": 2.96}, {"charges": "+4/+3", "above_valence_band_eV": 0.93, "below_conduction_band_eV": 2.7}, {"charges": "+3/+2", "above_valence_band_eV": 1.41, "below_conduction_band_eV": 2.22}, {"charges": "+2/+1", "above_valence_band_eV": 1.92, "below_conduction_band_eV": 1.7}, {"charges": "+1/0", "above_valence_band_eV": null, "below_conduction_band_eV": null}], "formation_energy_with_fermi_level_at_valence_band_top_eV": {"+6": -6.18, "+5": -5.9, "+4": -5.23, "+3": -4.3, "+2": -2.89, "+1": -0.96, "0": null}, "formation_energy_with_fermi_level_in_mid_gap_eV": 0.74, "growth_for_these_energies": {"favours_the_defect": "most", "chemical_potentials_from_elements_at_0_K_eV": {"Fe": 0.0}, "in_equilibrium_with": ["elemental Fe"]}, "unpaired_electrons": {"+6": null, "+5": 3, "+4": null, "+3": 1, "+2": 4, "+1": 3}, "capture_of_a_carrier": {"charge_before": 1, "captures": "hole", "zero_phonon_line_eV": 1.92, "relaxation_energy_eV": 0.45, "mean_phonon_energy_meV": 53, "huang_rhys_factor": 8.5, "classical_barrier_to_nonradiative_capture_eV": 1.2, "emission_peak_if_radiative_eV": 1.47, "emission_width_at_300_K_eV": 0.42}}, "bader_charges": {"method": "Bader's partition of r²SCAN's density in our DFT code, on VASP's structures and spins, in units of e. They are usually much smaller than formal charges.", "by_the_cell's_charge": {"+6": {"guest": 1.86, "nearest_neighbours": [{"element": "O", "count": 6, "mean_charge": -1.04, "in_the_perfect_crystal": -1.2}]}, "+5": {"guest": 1.83, "nearest_neighbours": [{"element": "O", "count": 6, "mean_charge": -1.05, "in_the_perfect_crystal": -1.2}]}, "+4": {"guest": 1.67, "nearest_neighbours": [{"element": "O", "count": 6, "mean_charge": -1.09, "in_the_perfect_crystal": -1.2}]}, "+3": {"guest": 1.46, "nearest_neighbours": [{"element": "O", "count": 6, "mean_charge": -1.14, "in_the_perfect_crystal": -1.2}]}, "+2": {"guest": 1.37, "nearest_neighbours": [{"element": "O", "count": 8, "mean_charge": -1.21, "in_the_perfect_crystal": -1.2}]}, "+1": {"guest": 1.11, "nearest_neighbours": [{"element": "O", "count": 8, "mean_charge": -1.21, "in_the_perfect_crystal": -1.2}]}}}, "second_code": {"method": "Our DFT code repeated the stable states in r²SCAN as single points on VASP's structures and spins, with its own PAW files and its own energies of the elements. It then searched each for a lower electronic state, with the spin free and the atoms held. The structures, the band edges, any change in a larger supercell and any hydrogen-like estimate are taken from the first calculation, so those aren't checked.", "levels_above_valence_band": {"(+6/+5)": {"VASP_eV": 0.28, "dft_eV": 0.39, "difference_as_percent_of_the_gap": 3.0}, "(+5/+4)": {"VASP_eV": 0.67, "dft_eV": 0.79, "difference_as_percent_of_the_gap": 3.3}, "(+4/+3)": {"VASP_eV": 0.93, "dft_eV": 1.08, "difference_as_percent_of_the_gap": 4.0}, "(+3/+2)": {"VASP_eV": 1.41, "dft_eV": 1.54, "difference_as_percent_of_the_gap": 3.6}, "(+2/+1)": {"VASP_eV": 1.92, "dft_eV": 2.0, "difference_as_percent_of_the_gap": 2.0}}, "formation_energy_from_the_elements_in_mid_gap": {"VASP_eV": 0.81, "dft_eV": 0.74, "difference_as_percent": -8.3}, "search_by_charge": {"+6": "It found no state more than 0.05 eV lower.", "+5": "It found no state more than 0.05 eV lower.", "+4": "It found no state more than 0.05 eV lower.", "+3": "It found no state more than 0.05 eV lower.", "+2": "It found no state more than 0.05 eV lower.", "+1": "It found no state more than 0.05 eV lower."}}}, "HSE06": {"method": {"name": "HSE06 supercell at one k-point, with the atoms relaxed from where r²SCAN left them after a search in PBEsol, and also from where the other hybrid did, and corrected for its size, with r²SCAN's changes of energy in a larger supercell of 117 atoms", "program": "Our DFT code, after the semilocal runs in VASP 6.6.1, with our own scripts for the search, the relaxations and the size correction", "known_error": "As it's run here, against 9 measured levels of interstitials (all in Si or Ge), this method was 0.13 eV off on average, or 12% of the gap (28% at worst), where guessing mid-gap is 26% off. Any that it didn't find in the gap (2) count as at its edge. That missed our pass mark, since it lacked over a fifth of the levels. It gave no value for 1 more. The tests of the method as it's run here weren't blind: the calculation, and our rules for which values count, were refined after results on those cases had been seen, though nothing was fitted to them."}, "values": {"host_band_gap_eV": 3.63, "stable_charges": [6, 5, 4, 3, 2, 1, 0], "further_charges_may_be_stable": true, "transition_levels": [{"charges": "+6/+5", "above_valence_band_eV": 0.53, "below_conduction_band_eV": 3.1}, {"charges": "+5/+4", "above_valence_band_eV": 0.57, "below_conduction_band_eV": 3.06}, {"charges": "+4/+3", "above_valence_band_eV": 0.67, "below_conduction_band_eV": 2.95}, {"charges": "+3/+2", "above_valence_band_eV": 1.68, "below_conduction_band_eV": 1.95}, {"charges": "+2/+1", "above_valence_band_eV": 2.49, "below_conduction_band_eV": 1.14}, {"charges": "+1/0", "above_valence_band_eV": 3.03, "below_conduction_band_eV": 0.6, "doubt": "One of its states may have a widely spread carrier, so it is less sure"}], "capture_of_a_carrier": {"charge_before": 3, "captures": "electron", "zero_phonon_line_eV": 1.95, "relaxation_energy_eV": 0.88, "mean_phonon_energy_meV": 52, "huang_rhys_factor": null, "classical_barrier_to_nonradiative_capture_eV": 0.33, "emission_peak_if_radiative_eV": 1.07, "emission_width_at_300_K_eV": 0.58}}}, "DD-RSH-CAM": {"method": {"name": "DD-RSH-CAM supercell at one k-point, with the atoms relaxed from where r²SCAN left them after a search in PBEsol, and also from where the other hybrid did, and corrected for its size, with r²SCAN's changes of energy in a larger supercell of 117 atoms", "program": "Our DFT code, after the semilocal runs in VASP 6.6.1, with our own scripts for the search, the relaxations and the size correction", "known_error": "As it's run here, against 9 measured levels of interstitials (all in Si or Ge), this method was 0.23 eV off on average, or 20% of the gap (54% at worst), and mostly too high, where guessing mid-gap is 26% off. Any that it didn't find in the gap (2) count as at its edge. That missed our pass mark, since it lacked over a fifth of the levels. It gave no value for 1 more. The tests of the method as it's run here weren't blind: the calculation, and our rules for which values count, were refined after results on those cases had been seen, though nothing was fitted to them."}, "values": {"host_band_gap_eV": 5.13, "stable_charges": [6, 5, 4, 3, 2, 0], "further_charges_may_be_stable": true, "transition_levels": [{"charges": "+6/+5", "above_valence_band_eV": 0.5, "below_conduction_band_eV": 4.63}, {"charges": "+5/+4", "above_valence_band_eV": 0.73, "below_conduction_band_eV": 4.4}, {"charges": "+4/+3", "above_valence_band_eV": 0.91, "below_conduction_band_eV": 4.23}, {"charges": "+3/+2", "above_valence_band_eV": 2.52, "below_conduction_band_eV": 2.61}, {"charges": "+2/0", "above_valence_band_eV": 3.51, "below_conduction_band_eV": 1.63}], "capture_of_a_carrier": {"charge_before": 3, "captures": "electron", "zero_phonon_line_eV": 2.61, "relaxation_energy_eV": 1.0, "mean_phonon_energy_meV": 60, "huang_rhys_factor": null, "classical_barrier_to_nonradiative_capture_eV": 0.65, "emission_peak_if_radiative_eV": 1.61, "emission_width_at_300_K_eV": 0.64}}}}, "agreement": "The functionals r²SCAN, HSE06 and DD-RSH-CAM agree that this defect can turn positive (a donor level), but not on its charges: in r²SCAN and HSE06 it is stable at a charge of +6, +5, +4, +3, +2, +1 and 0; in DD-RSH-CAM at +6, +5, +4, +3, +2 and 0. A level counts here however deep it is, and needn't dope the crystal. Further charges may be stable in each. Of the levels that can be compared, (+2/+1) differs most: r²SCAN and HSE06 put it 53% and 69% of the way up their gaps, and differ by 16% of the gap. Levels that aren't settled in r²SCAN are left out of this comparison, and may differ more. These results aren't independent: the hybrids start from r²SCAN's structures and spins, or from each other's, and try no other charge, and r²SCAN takes HSE06's band edges. At a charge of +6, +5 and +4 the two hybrids ended in different structures. Each tried the other's only where its notes say so, and no value of r²SCAN's comes from either. At a charge of +6 their spins differ, with a net moment of 2 μB in r²SCAN, 2 μB in HSE06 and 8 μB in DD-RSH-CAM. At a charge of +5 their spins differ, with a net moment of 3 μB in r²SCAN, 3 μB in HSE06 and 7 μB in DD-RSH-CAM. At a charge of +4 their spins differ, with a net moment of 2 μB in r²SCAN, 2 μB in HSE06 and 6 μB in DD-RSH-CAM. At a charge of +3 their spins differ, with a net moment of 1 μB in r²SCAN, 5 μB in HSE06 and 5 μB in DD-RSH-CAM.", "formation_energy_from_the_elements_in_mid_gap": {"about": "The guest comes from its element at 0 K, and any atom that it replaces returns to its own, so no compound limits their chemical potentials. The Fermi level is in the middle of HSE06's gap, and each method has its own lowest charge there. The elements have r²SCAN's structures and magnetic orders in each method, but for weak moments and moves worth under 0.05 eV, and any change that r²SCAN found in a larger supercell is added in each. Unless it's noted otherwise, the r²SCAN and rev-vdW-DF2 values are VASP's, shifted by our DFT code's difference from it on single points in r²SCAN. The HSE06 value comes from the same code and supercells as its levels, with no dispersion forces. The rev-vdW-DF2 value comes from single points in VASP on r²SCAN's structures and spins, at each charge within 0.5 eV of the lowest in r²SCAN. HSE06's and rev-vdW-DF2's formation energies haven't been checked against measurements. The charge in mid-gap is +2 in r²SCAN, +2 in HSE06, +1 in rev-vdW-DF2. HSE06's value rests on elemental Fe, and a hybrid is poorly suited to a magnetic metal.", "r²SCAN": {"program": "VASP, shifted towards our DFT code", "charge": 2, "energy_eV": 0.74}, "HSE06": {"program": "our DFT code", "charge": 2, "energy_eV": -0.24, "by_charge_with_fermi_level_at_valence_band_top_eV": {"+6": -7.33, "+5": -6.8, "+4": -6.23, "+3": -5.55, "+2": -3.87, "+1": -1.39, "0": 1.64}}, "rev-vdW-DF2": {"program": "VASP, shifted towards our DFT code", "charge": 1, "energy_eV": 1.18}, "agreement": {"on_the_sign": "they disagree", "spread_eV": 1.42, "spread_as_percent_of_the_mean_size": 197}}, "explaining_quantities": {"about": "These are for the first supercell, and the charges that came out stable, except those whose energy is only an estimate. Each functional relaxes from the last one's structure, and stops once it's predicted to gain under 8 meV more (16 in r²SCAN, after its first step), so distances may be a few hundredths of an Å off its own minimum, or still the last one's. One k-point can split bonds that should be equal, by as much as 6% for a soft centre in a narrow gap, and so a splitting of that size doesn't show a real distortion. A guest's move off its site may be false too. Orbitals are Kohn–Sham ones at the supercell's one k-point, which misses the band edges, and count from that functional's own valence-band top with no correction for the cell's charge, so they aren't transition levels. The nearest atoms needn't all be bonded.", "host_band_edges_on_r²SCAN's_structure_with_the_mean_potentials_aligned": {"r²SCAN": {"valence_band_top_eV": 0.0, "conduction_band_bottom_eV": 2.16}, "HSE06": {"valence_band_top_eV": -0.56, "conduction_band_bottom_eV": 3.07}}, "host_static_permittivity_in_r²SCAN_principal_values": [28.2, 28.2, 28.2], "r²SCAN": {"moments_and_shares": "within VASP's atomic spheres", "by_charge": {"+6": {"is_settled": false, "nearest_atoms_Å": {"O": [1.81, 1.84, 1.87, 1.88, 1.88, 1.88]}, "largest_move_of_a_host_atom_Å": 0.8, "the_cell's_moment_μB": 2, "moment_on_the_guest_μB": 2.34, "highest_filled_orbital": {"eV": -0.09, "percent_on_the_guest": 0}, "lowest_empty_orbital": {"eV": 0.96, "percent_on_the_guest": 66}}, "+5": {"nearest_atoms_Å": {"O": [1.83, 1.83, 1.89, 1.89, 1.89, 1.9]}, "largest_move_of_a_host_atom_Å": 0.81, "the_cell's_moment_μB": 3, "moment_on_the_guest_μB": 2.35, "highest_filled_orbital": {"eV": -0.02, "percent_on_the_guest": 1}, "lowest_empty_orbital": {"eV": 0.88, "percent_on_the_guest": 66}}, "+4": {"is_settled": false, "nearest_atoms_Å": {"O": [1.85, 1.85, 1.92, 1.92, 1.96, 1.96]}, "largest_move_of_a_host_atom_Å": 0.76, "the_cell's_moment_μB": 2, "moment_on_the_guest_μB": 1.76, "highest_filled_orbital": {"eV": 0.44, "percent_on_the_guest": 65}, "lowest_empty_orbital": {"eV": 1.2, "percent_on_the_guest": 65}}, "+3": {"nearest_atoms_Å": {"O": [1.94, 1.94, 1.98, 1.98, 1.99, 1.99]}, "largest_move_of_a_host_atom_Å": 0.62, "the_cell's_moment_μB": 1, "moment_on_the_guest_μB": 1.0, "highest_filled_orbital": {"eV": 0.49, "percent_on_the_guest": 66}, "lowest_empty_orbital": {"eV": 2.07, "percent_on_the_guest": 27}}, "+2": {"no_atom_moved_in_this_functional": true, "nearest_atoms_Å": {"O": [2.24, 2.24, 2.26, 2.26, 2.26, 2.26, 2.26, 2.26]}, "largest_move_of_a_host_atom_Å": 0.17, "the_cell's_moment_μB": 4, "moment_on_the_guest_μB": 3.53, "highest_filled_orbital": {"eV": 0.91, "percent_on_the_guest": 78}, "lowest_empty_orbital": {"eV": 1.62, "percent_on_the_guest": 63}}, "+1": {"nearest_atoms_Å": {"O": [2.28, 2.28, 2.28, 2.28, 2.28, 2.28, 2.28, 2.28], "Ce": [2.83, 2.83, 2.83, 2.83]}, "largest_move_of_a_host_atom_Å": 0.11, "the_cell's_moment_μB": 3, "moment_on_the_guest_μB": 3.1, "highest_filled_orbital": {"eV": 1.48, "percent_on_the_guest": 66}, "lowest_empty_orbital": {"eV": 2.19, "percent_on_the_guest": 0}}}}, "HSE06": {"moments_and_shares": "Hirshfeld's and Voronoi's, in our DFT code", "by_charge": {"+6": {"nearest_atoms_Å": {"O": [1.8, 1.82, 1.85, 1.86, 1.86, 1.86]}, "largest_move_of_a_host_atom_Å": 0.83, "the_cell's_moment_μB": 2, "moment_on_the_guest_μB": 2.61, "highest_filled_orbital": {"eV": -0.08, "percent_on_the_guest": 0}, "lowest_empty_orbital": {"eV": 2.63, "percent_on_the_guest": 62}}, "+5": {"nearest_atoms_Å": {"O": [1.81, 1.81, 1.87, 1.87, 1.88, 1.88]}, "largest_move_of_a_host_atom_Å": 0.84, "the_cell's_moment_μB": 3, "moment_on_the_guest_μB": 2.61, "highest_filled_orbital": {"eV": -0.04, "percent_on_the_guest": 0}, "lowest_empty_orbital": {"eV": 2.49, "percent_on_the_guest": 62}}, "+4": {"nearest_atoms_Å": {"O": [1.82, 1.82, 1.9, 1.9, 1.95, 1.95]}, "largest_move_of_a_host_atom_Å": 0.8, "the_cell's_moment_μB": 2, "moment_on_the_guest_μB": 1.85, "highest_filled_orbital": {"eV": 0.01, "percent_on_the_guest": 4}, "lowest_empty_orbital": {"eV": 3.04, "percent_on_the_guest": 52}}, "+3": {"nearest_atoms_Å": {"O": [1.91, 1.92, 1.93, 1.95, 2.39]}, "largest_move_of_a_host_atom_Å": 0.51, "the_cell's_moment_μB": 5, "moment_on_the_guest_μB": 3.97, "highest_filled_orbital": {"eV": -0.03, "percent_on_the_guest": 0}, "lowest_empty_orbital": {"eV": 3.13, "percent_on_the_guest": 47}}, "+2": {"nearest_atoms_Å": {"O": [2.26, 2.26, 2.28, 2.28, 2.28, 2.28, 2.28, 2.28]}, "largest_move_of_a_host_atom_Å": 0.18, "the_cell's_moment_μB": 4, "moment_on_the_guest_μB": 3.54, "highest_filled_orbital": {"eV": 0.37, "percent_on_the_guest": 75}, "lowest_empty_orbital": {"eV": 3.38, "percent_on_the_guest": 42}}, "+1": {"nearest_atoms_Å": {"O": [2.3, 2.3, 2.3, 2.3, 2.3, 2.3, 2.3, 2.3], "Ce": [2.83, 2.83, 2.83, 2.83]}, "largest_move_of_a_host_atom_Å": 0.11, "the_cell's_moment_μB": 3, "moment_on_the_guest_μB": 2.97, "highest_filled_orbital": {"eV": 1.82, "percent_on_the_guest": 70}, "lowest_empty_orbital": {"eV": 3.7, "percent_on_the_guest": 1}}, "0": {"nearest_atoms_Å": {"O": [2.2, 2.27, 2.28, 2.29, 2.3, 2.33, 2.33, 2.35]}, "largest_move_of_a_host_atom_Å": 0.16, "the_cell's_moment_μB": 4, "moment_on_the_guest_μB": 2.97, "highest_filled_orbital": {"eV": 2.77, "percent_on_the_guest": 0}, "lowest_empty_orbital": {"eV": 3.7, "percent_on_the_guest": 0}}}}, "DD-RSH-CAM": {"moments_and_shares": "Hirshfeld's and Voronoi's, in our DFT code", "by_charge": {"+6": {"nearest_atoms_Å": {"O": [1.91, 1.92, 1.92, 1.92, 2.24, 2.26]}, "largest_move_of_a_host_atom_Å": 0.63, "the_cell's_moment_μB": 8, "moment_on_the_guest_μB": 4.22, "highest_filled_orbital": {"eV": -0.07, "percent_on_the_guest": 0}, "lowest_empty_orbital": {"eV": 2.55, "percent_on_the_guest": 1}}, "+5": {"nearest_atoms_Å": {"O": [1.93, 1.94, 1.94, 1.95, 2.21, 2.22]}, "largest_move_of_a_host_atom_Å": 0.53, "the_cell's_moment_μB": 7, "moment_on_the_guest_μB": 4.22, "highest_filled_orbital": {"eV": -0.04, "percent_on_the_guest": 0}, "lowest_empty_orbital": {"eV": 3.02, "percent_on_the_guest": 2}}, "+4": {"nearest_atoms_Å": {"O": [1.92, 1.94, 1.95, 1.95, 2.16, 2.35]}, "largest_move_of_a_host_atom_Å": 0.6, "the_cell's_moment_μB": 6, "moment_on_the_guest_μB": 4.21, "highest_filled_orbital": {"eV": -0.04, "percent_on_the_guest": 0}, "lowest_empty_orbital": {"eV": 3.18, "percent_on_the_guest": 2}}, "+3": {"nearest_atoms_Å": {"O": [1.92, 1.92, 1.92, 1.92, 2.4]}, "largest_move_of_a_host_atom_Å": 0.51, "the_cell's_moment_μB": 5, "moment_on_the_guest_μB": 4.2, "highest_filled_orbital": {"eV": -0.01, "percent_on_the_guest": 0}, "lowest_empty_orbital": {"eV": 4.45, "percent_on_the_guest": 47}}, "+2": {"nearest_atoms_Å": {"O": [2.27, 2.27, 2.28, 2.28, 2.28, 2.28, 2.28, 2.28]}, "largest_move_of_a_host_atom_Å": 0.18, "the_cell's_moment_μB": 4, "moment_on_the_guest_μB": 3.67, "highest_filled_orbital": {"eV": 0.31, "percent_on_the_guest": 74}, "lowest_empty_orbital": {"eV": 4.75, "percent_on_the_guest": 37}}, "0": {"nearest_atoms_Å": {"O": [2.2, 2.29, 2.3, 2.3, 2.31, 2.33, 2.33, 2.34]}, "largest_move_of_a_host_atom_Å": 0.15, "the_cell's_moment_μB": 4, "moment_on_the_guest_μB": 3.07, "highest_filled_orbital": {"eV": 2.29, "percent_on_the_guest": 71}, "lowest_empty_orbital": {"eV": 5.15, "percent_on_the_guest": 0}}}}}, "structure": {"host": {"relaxed_in": "r²SCAN", "relaxed_by": "our DFT code", "cell": {"a": 5.438}, "sites": [["Ce", "4a", 0, 0, 0], ["O", "8c", 0.25, 0.25, 0.25]], "starting_structure": "a measured one from the Crystallography Open Database"}, "defect_in_r²SCAN": {"supercell_vectors_Å": [[-2.719, 5.438, 8.156], [8.156, 5.438, 2.719], [-8.156, 5.438, -2.719]], "the_16_nearest_atoms_from_the_guest_by_charge_Å": {"+6, not settled": [["O", -1.27, -0.18, -1.28], ["O", 1.22, -0.62, 1.24], ["O", 1.0, -1.06, -1.17], ["O", -1.18, -1.07, 0.98], ["O", 1.01, 1.33, -0.86], ["O", -0.88, 1.33, 1.0], ["Ce", 0.11, -2.78, 0.1], ["Ce", -2.91, 0.54, 0.08], ["Ce", 0.1, 0.6, -2.9], ["O", -1.3, 2.32, -1.36], ["O", 1.58, 1.97, 1.6], ["Ce", 0.15, 0.59, 2.95], ["Ce", 2.96, 0.58, 0.18], ["Ce", 0.16, 3.3, 0.15], ["O", -1.28, -3.62, -1.32], ["O", 1.5, -3.61, 1.49]], "+5": [["O", -1.22, 0.55, -1.25], ["O", 1.22, 0.55, 1.25], ["O", -0.94, -1.36, 0.92], ["O", 0.94, -1.36, -0.92], ["O", 1.15, 1.01, -1.11], ["O", -1.15, 1.02, 1.11], ["Ce", 0.0, 2.73, 0.0], ["O", 1.49, -2.03, 1.52], ["O", -1.49, -2.03, -1.52], ["Ce", -0.06, -0.63, -2.9], ["Ce", -2.91, -0.58, -0.08], ["Ce", 2.91, -0.58, 0.08], ["Ce", 0.06, -0.63, 2.91], ["Ce", 0.0, -3.32, 0.0], ["O", -1.37, 3.56, -1.41], ["O", 1.37, 3.56, 1.41]], "+4, not settled": [["O", -1.23, 0.58, -1.25], ["O", 1.23, 0.57, 1.25], ["O", -0.98, -1.35, 0.96], ["O", 0.98, -1.35, -0.96], ["O", -1.19, 1.04, 1.15], ["O", 1.2, 1.04, -1.15], ["Ce", 0.0, 2.65, 0.0], ["O", 1.48, -2.0, 1.51], ["O", -1.48, -2.0, -1.51], ["Ce", -2.9, -0.54, -0.08], ["Ce", -0.05, -0.59, -2.9], ["Ce", 2.91, -0.54, 0.07], ["Ce", 0.05, -0.59, 2.9], ["Ce", 0.0, -3.27, 0.0], ["O", -1.37, 3.57, -1.4], ["O", 1.37, 3.57, 1.4]], "+3": [["O", -1.26, 0.76, -1.27], ["O", 1.26, 0.76, 1.27], ["O", -1.03, -1.36, 1.01], ["O", 1.03, -1.36, -1.01], ["O", 1.2, 1.06, -1.18], ["O", -1.2, 1.06, 1.18], ["Ce", 0.0, 2.66, 0.0], ["O", 1.48, -1.85, 1.49], ["O", -1.48, -1.85, -1.5], ["Ce", 0.06, -0.44, 2.85], ["Ce", -0.05, -0.44, -2.86], ["Ce", 2.86, -0.41, 0.07], ["Ce", -2.86, -0.41, -0.07], ["Ce", 0.0, -3.18, 0.0], ["O", -1.36, 3.68, -1.39], ["O", 1.37, 3.68, 1.39]], "+2": [["O", 1.29, 1.3, 1.3], ["O", -1.29, -1.3, -1.3], ["O", 1.31, 1.3, -1.3], ["O", 1.31, -1.3, -1.3], ["O", -1.31, -1.3, 1.3], ["O", -1.29, 1.31, -1.3], ["O", 1.29, -1.31, 1.31], ["O", -1.31, 1.31, 1.3], ["Ce", 2.84, 0.0, 0.01], ["Ce", 0.01, 0.0, -2.85], ["Ce", -2.85, 0.0, 0.0], ["Ce", -0.01, 0.0, 2.85], ["Ce", 0.0, 2.88, 0.0], ["Ce", 0.0, -2.88, 0.0], ["O", 4.08, 1.37, 1.38], ["O", -4.08, -1.37, -1.37]], "+1": [["O", -1.31, -1.32, -1.32], ["O", 1.31, 1.32, 1.32], ["O", -1.31, 1.32, -1.32], ["O", 1.33, 1.32, -1.31], ["O", 1.31, -1.32, 1.32], ["O", -1.33, -1.32, 1.31], ["O", -1.33, 1.32, 1.31], ["O", 1.33, -1.32, -1.31], ["Ce", 0.01, 0.0, -2.83], ["Ce", -0.01, 0.0, 2.83], ["Ce", 0.0, 2.83, 0.0], ["Ce", 0.0, -2.83, 0.0], ["Ce", 2.83, 0.0, 0.01], ["Ce", -2.83, 0.0, -0.01], ["O", 1.37, 4.09, 1.37], ["O", -1.37, -4.09, -1.37]]}}}, "notes": {"on all the methods": ["Charges from +6 to 0 were calculated, in a supercell of 60 atoms whose images lie 10.2 Å apart. There, at one mean-value k-point, away from Γ, VASP relaxed 99 defect structures with PBEsol, and then, with r²SCAN, the best at each charge that the defect held. A relaxation stops, often at its first step in the second functional, once it is predicted to gain under 4 meV more in the first or 8 meV in the second (16 after its first step), and that gain is counted. One that runs out of steps may have up to 50 meV left. The size correction (after Kumagai and Oba) uses a static permittivity of 28. Of the structures in PBEsol, 56 began from random places, at charges of +6, +5, +4, +3, +2 and +1, and two of these came to no usable end. Where PBEsol left other forms near the best there, the lowest few were relaxed in r²SCAN too. Last, six in PBEsol began from the best structure of a nearby charge. That stage, with its finds carried to nearby charges, lowered the first supercell's own state by 0.70 eV at +6. Since the first supercell's size can decide between close structures, two more of them, at charges of +2 and +1, were relaxed in r²SCAN in a larger one too. No clearly lower state came of that.", "Only its likeliest places and some random ones were calculated, so a lower one may have been missed.", "A guest that takes a host atom's site, and leaves that atom between the others, can count as this defect too, but the search often misses such forms. The values aren't compared with those of the two as separate defects, which may cost less.", "Only the nearest neighbours are listed, so longer bonds may be left out.", "Every value leaves out spin–orbit coupling, which in r²SCAN narrows the host's gap by 0.07 eV (3%).", "The host was relaxed with its symmetry kept. On a coarser k-mesh that both codes took, VASP's gap with the supercell's PAW files differs from our DFT code's in HSE06 by −0.149 eV (−4.1%), and in DD-RSH-CAM by −0.248 eV (−4.8%). The conduction-band bottom is set by our DFT code's gap, so depths below it from VASP's cells would change by as much against VASP's own.", "DD-RSH-CAM's share of exact exchange comes from the electronic permittivity in r²SCAN, and wasn't made self-consistent. Fitted to the screening in the random-phase approximation on r²SCAN's bands, its inverse range is 1.46 Å⁻¹.", "The search can still miss a lower structure. In 91 settled defects of a random sample, twelve further random starting structures at each charge that they held lowered the least energy at some Fermi level by over 0.1 eV in 11, in r²SCAN's first supercell. The median of those falls was 0.4 eV (17% of the gap), and the largest 1.9 eV. Counting unstable charges too, 27 of 424 states fell by over 0.1 eV. This record's values include no such further random structures.", "To scale any error here, 0.1 eV is 2.8% of this crystal's gap in HSE06. The tests and other runs of ours that the methods' notes cite mostly used earlier builds of the programs."], "on r²SCAN": ["Aligned by the mean electrostatic potential, HSE06's valence-band top lies 0.56 eV below r²SCAN's, and its conduction-band bottom 0.91 eV above r²SCAN's, whose gap is 2.16 eV with the supercell's settings. Unless it is said below, a deep level stays put while those edges move, so its depth changes by that edge's shift.", "With r²SCAN, VASP also relaxed the states that are stable or nearly so in a larger supercell, of 117 atoms whose images lie 12.8 Å apart, and corrected them likewise. That changed their energies by +0.20 eV at +6, +0.16 eV at +5, +0.12 eV at +4, +0.07 eV at +3, +0.04 eV at +2 and −0.01 eV at +1. The results include those changes, while the structures and the relaxation that follows a capture are the first cell's. Any other charge takes the change of the nearest one that was repeated. Counting from the valence-band top, the first cell alone gave (+6/+5) at 0.31 eV; (+5/+4) at 0.71 eV; (+4/+3) at 0.98 eV; (+3/+2) at 1.45 eV; (+2/+1) at 1.97 eV; (+1/0) not settled.", "The level (+1/0) isn't given: a further electron may well be held like the one before it, but this method can't show how deeply. It isn't known whether the defect can turn negative.", "At a charge of +2, with four unpaired electrons and 84% of the atoms' spin on one Fe, it has 8 O at 2.25 Å. At a charge of +1, with three unpaired electrons and 77% of the atoms' spin on one Fe, it has 8 O at 2.28 Å. At a charge of +3, with one unpaired electron and 85% of the atoms' spin on one Fe, it has 6 O at 1.94 to 1.99 Å. At a charge of +4, with two unpaired electrons and 81% of the atoms' spin on one Fe, it has 6 O at 1.85 to 1.96 Å, and 2 O atoms have moved 0.8 Å towards it. At a charge of +5, with three unpaired electrons and 81% of the atoms' spin on one Fe, it has 6 O at 1.83 to 1.90 Å, and 2 O atoms have moved 0.8 Å towards it.", "At a charge of +1 the defect can capture a hole from the valence-band top, which frees 1.92 eV. The atoms then move, by 1.1 amu^½ Å in mass-weighted distance, and give 0.45 eV to phonons, so the emission peaks at 1.47 eV. Of that relaxation, 0.28 eV is the correction for the cell's size, mostly for the ions' polarisation beyond it. The motion and its forces are only those within the cell. By the forces that set off that motion, the phonons' mean energy is 53 meV, and so the Huang–Rhys factor is 8.5. That makes the band 0.37 eV wide at half its height in the cold, and 0.42 eV at 300 K. The two states' parabolas cross 1.2 eV up, which is the classical barrier to capture without light. Any error in HSE06's gap passes into these energies. Stiff modes rule the phonons' mean energy, so the Huang–Rhys factor is a lower bound. This isn't the light of a transition within Fe's own d or f shells, which wasn't calculated. In our tests of an earlier version of this method in GaN, emission peaks were 0.15 to 0.9 eV too low, or 4 to 26% of its gap.", "Where Fe has a partly filled d or f shell, its levels are less sure, since r²SCAN misplaces such a shell. The spin isn't settled, since in the first supercell, with four unpaired electrons the charge of +6 lies only about 0.03 eV higher than with two; and with four unpaired electrons the charge of +4 lies only about 0.10 eV higher than with two. Much of the conduction-band bottom lies on Ce, whose 4f levels r²SCAN misplaces, so the defect's levels are less sure than usual. That near the valence-band top, and at so high a charge, (+6/+5) may not lie in the gap at all, given the error of the correction for the cell's size. At a charge of +6 the correction for the cell's size is 2.4 eV. It takes the charge as a point, and hasn't been tested here at so high a charge, so what rests on that state is less sure than usual.", "These numbers aren't settled, and are only for information. With the Fermi level at the valence-band top, the formation energy came out at 2.61 eV or less at a charge of 0. A bound isn't a run's energy, but that of the next charge with a weakly bound carrier added.", "With the Fermi level less than 1.44 eV above the valence-band top its energy is below zero, so it would form until it had pushed the Fermi level back.", "The size correction reaches 2.4 eV in the first supercell, so the energy at a charge of +6 and +5 is less sure. The level (+6/+5) lies inside r²SCAN's own valence band, and would leave the gap if it moved with that edge to HSE06's. Its structure at a charge of +6 isn't described here, and may differ by bonds that are broken or made. HSE06 often makes so wide a gap too narrow, by a few tenths of an eV or, in the widest, by over 2 eV, so levels may lie further from one edge or both than is given, and one just inside the true gap may be missed. The edges' error also passes into the formation energies of charged states, and of those with a shallow or localised carrier.", "The chemical potentials rest on energies at 0 K in r²SCAN, by our DFT code, of the elements, the host and any competing phases, each relaxed within its symmetry and searched for lower magnetic states in small cells. Those phases were picked from lists of known and predicted crystals by earlier calculations and learned potentials' estimates, so one may have been missed. Unmeasured cells that seem to be only the host with a little of the guest weren't counted."], "on HSE06": ["Our DFT code then relaxed the perfect cell and 17 of the defect's structures in HSE06, on the same lattice. The perfect cell's atoms hardly moved. The valence-band top is the perfect cell's highest level, moved by HSE06's step from its k-point to the true top, and the gap of 3.6 eV is HSE06's by our DFT code.", "At each structure's end our DFT code searched for a lower electronic state, with the net spin free. The atoms were held in that search, so it can miss a state that is lower only once they have moved. For the states that count it found none more than 0.03 eV lower.", "At a charge of +6 the defect was also relaxed from the structure and spin that it has in DD-RSH-CAM, which gave no clearly lower state that it holds tightly. At a charge of +5 the defect was also relaxed from the structure and spin that it has in DD-RSH-CAM, which gave no clearly lower state that it holds tightly. At a charge of +4 the defect was also relaxed from the structure and spin that it has in DD-RSH-CAM, which gave no clearly lower state that it holds tightly. At a charge of +3 the defect was also relaxed from the structure and spin that it has in DD-RSH-CAM, which gave no clearly lower state that it holds tightly. At a charge of 0 the defect was also relaxed from the structure and spin that it has in DD-RSH-CAM, which gave no clearly lower state that it holds tightly.", "With r²SCAN, VASP also relaxed the states that are stable or nearly so in a larger supercell, of 117 atoms whose images lie 12.8 Å apart, and corrected them likewise. That changed their energies by +0.20 eV at +6, +0.16 eV at +5, +0.12 eV at +4, +0.07 eV at +3, +0.04 eV at +2 and −0.01 eV at +1. HSE06 wasn't run in that cell, and its energies at those charges are given the same changes. Any other charge takes the change of the nearest one that was repeated.", "As the Fermi level rises through the gap, the defect's charge goes from +6 to +5, then +4, then +3, then +2, then +1, then 0. (+6/+5) lies 0.53 eV above the valence-band top and 3.10 eV below the conduction-band bottom. (+5/+4) lies 0.57 eV above the valence-band top and 3.06 eV below the conduction-band bottom. (+4/+3) lies 0.67 eV above the valence-band top and 2.95 eV below the conduction-band bottom. (+3/+2) lies 1.68 eV above the valence-band top and 1.95 eV below the conduction-band bottom. (+2/+1) lies 2.49 eV above the valence-band top and 1.14 eV below the conduction-band bottom. (+1/0) lies 3.03 eV above the valence-band top and 0.60 eV below the conduction-band bottom. No negative state was found to be stable in the gap.", "Counting from the valence-band top, the study from r²SCAN's energies, in the same gap, has (+6/+5) at 0.28 eV; (+5/+4) at 0.67 eV; (+4/+3) at 0.93 eV; (+3/+2) at 1.41 eV; (+2/+1) at 1.92 eV; (+1/0) not settled.", "At a charge of +2, with four unpaired electrons and 88% of the atoms' spin on one Fe, it has 8 O at 2.27 Å. At a charge of +3, with five unpaired electrons and 79% of the atoms' spin on one Fe, it has 4 O at 1.91 to 1.95 Å. At a charge of +1, with three unpaired electrons and 83% of the atoms' spin on one Fe, it has 8 O at 2.30 Å. At a charge of +4, with two unpaired electrons and 83% of the atoms' spin on one Fe, it has 6 O at 1.82 to 1.95 Å, and 2 O atoms have moved 0.8 Å towards it. At a charge of 0, with four unpaired electrons and 65% of the atoms' spin on one Fe, it has 8 O at 2.20 to 2.35 Å.", "The defect's own relaxation in HSE06 gained 0.14 eV at +6, 0.12 eV at +5, 0.13 eV at +4, 0.48 eV at +3, 0.02 eV at +2, 0.03 eV at +1 and 0.40 eV at 0. At a charge of 0 a carrier has a wide orbital, which in so small a cell gains up to 0.16 eV too much by exchange with itself, so it may be bound that much less.", "At a charge of +3 the defect can capture an electron from the conduction-band bottom, which frees 1.95 eV. The atoms then move, by 5.5 amu^½ Å in mass-weighted distance, and give 0.88 eV to phonons, so the emission peaks at 1.07 eV. Of that relaxation, 0.19 eV is the correction for the cell's size, mostly for the ions' polarisation beyond it. The motion and its forces are only those within the cell. By the forces that set off that motion, the phonons' mean energy is 52 meV. That makes the band 0.51 eV wide at half its height in the cold, and 0.58 eV at 300 K. The two states' parabolas cross 0.33 eV up, which is the classical barrier to capture without light. Any error in HSE06's gap passes into these energies. Stiff modes rule the phonons' mean energy, and far softer ones the atoms' motion, so that Huang–Rhys factor can't be trusted. This isn't the light of a transition within Fe's own d or f shells, which wasn't calculated. This hybrid's light, as it's calculated here, wasn't checked against measurement.", "Where Fe has a partly filled d or f shell, its levels are less sure, since its starting structures and spins come from semilocal functionals, and a hybrid too can misplace such a shell. Much of the conduction-band bottom lies on Ce, whose 4f levels r²SCAN misplaces, so the defect's levels are less sure than usual. No run was made at a negative charge, since the search stops where PBEsol shows no level of the defect's own for more electrons, so such a state isn't ruled out. At a charge of +6 the correction for the cell's size is 1.6 eV. It takes the charge as a point, and hasn't been tested here at so high a charge, so what rests on that state is less sure than usual.", "The charges +5 and +4 are stable by 0.05 eV at most, which is within this method's error, so they may not all be stable. HSE06 often makes so wide a gap too narrow, by a few tenths of an eV or, in the widest, by over 2 eV, so levels may lie further from one edge or both than is given, and one just inside the true gap may be missed.", "The search can miss holes that are trapped on separate anions, and the hybrid was given a further start for them only where its notes say so, on one choice of atoms. So a state with several holes may lie lower than any here, by some tenths of an eV or more, which would move or add levels on the valence band's side.", "No charge more positive than +6 was calculated, though it may reach one, so a level may be missing, and the formation energy too high."], "on DD-RSH-CAM": ["Our DFT code then relaxed the perfect cell and 16 of the defect's structures in DD-RSH-CAM, on the same lattice. The perfect cell's atoms hardly moved. The valence-band top is the perfect cell's highest level, moved by DD-RSH-CAM's step from its k-point to the true top, and the gap of 5.1 eV is DD-RSH-CAM's by our DFT code. DD-RSH-CAM's share of exact exchange falls from 100% at short range to 15% at long range, which is the inverse of the crystal's electronic permittivity, and is half way between at 0.3 Å. Where a band edge is made of f levels, DD-RSH-CAM's gap can be far too wide. In our tests of CeO₂ and ThO₂, whose f shells are empty, it is 5.0 and 7.3 eV, where HSE06 gives 3.6 and 6.1.", "At each structure's end our DFT code searched for a lower electronic state, with the net spin free. The atoms were held in that search, so it can miss a state that is lower only once they have moved. At a charge of +6 the state that counts is that search's, with eight unpaired electrons, and lies 0.13 eV below the state with two unpaired electrons from which the search began, which is part of its gain on relaxing. At a charge of +5 the state that counts is that search's, with seven unpaired electrons, and lies 0.19 eV below the state with three unpaired electrons from which the search began, which is part of its gain on relaxing. At a charge of +4 the state that counts is that search's, with six unpaired electrons, and lies 0.10 eV below the state with four unpaired electrons from which the search began, which is part of its gain on relaxing. At a charge of +3 the state that counts is that search's, with five unpaired electrons, and lies 1.99 eV below the state with one unpaired electron from which the search began, which is part of its gain on relaxing.", "At a charge of +6 the defect was also relaxed from the structure and spin that it has in HSE06, which gave no clearly lower state that it holds tightly. At a charge of +5 the defect was also relaxed from the structure and spin that it has in HSE06, which gave no clearly lower state that it holds tightly. At a charge of +4 the defect was also relaxed from the structure and spin that it has in HSE06, which gave no clearly lower state that it holds tightly. At a charge of +3 the defect was also relaxed from the structure and spin that it has in HSE06, which gave no clearly lower state that it holds tightly.", "With r²SCAN, VASP also relaxed the states that are stable or nearly so in a larger supercell, of 117 atoms whose images lie 12.8 Å apart, and corrected them likewise. That changed their energies by +0.20 eV at +6, +0.16 eV at +5, +0.12 eV at +4, +0.07 eV at +3, +0.04 eV at +2 and −0.01 eV at +1. DD-RSH-CAM wasn't run in that cell, and its energies at those charges are given the same changes. Any other charge takes the change of the nearest one that was repeated.", "As the Fermi level rises through the gap, the defect's charge goes from +6 to +5, then +4, then +3, then +2, then 0. (+6/+5) lies 0.50 eV above the valence-band top and 4.63 eV below the conduction-band bottom. (+5/+4) lies 0.73 eV above the valence-band top and 4.40 eV below the conduction-band bottom. (+4/+3) lies 0.91 eV above the valence-band top and 4.23 eV below the conduction-band bottom. (+3/+2) lies 2.52 eV above the valence-band top and 2.61 eV below the conduction-band bottom. (+2/0) lies 3.51 eV above the valence-band top and 1.63 eV below the conduction-band bottom. It takes more than one electron at once, but there the charge +1 lies 0.05 eV higher, so near that a negative U isn't shown. No negative state was found to be stable in the gap.", "Counting from the valence-band top, the study from r²SCAN's energies, in HSE06's gap of 3.6 eV, has (+6/+5) at 0.28 eV; (+5/+4) at 0.67 eV; (+4/+3) at 0.93 eV; (+3/+2) at 1.41 eV; (+2/+1) at 1.92 eV; (+1/0) not settled. That puts (+6/+5) 3.35 eV, (+5/+4) 2.96 eV, (+4/+3) 2.69 eV, (+3/+2) 2.22 eV and (+2/+1) 1.70 eV below HSE06's conduction-band bottom.", "At a charge of +2, with four unpaired electrons and 91% of the atoms' spin on one Fe, it has 8 O at 2.27 Å. At a charge of +3, with five unpaired electrons and 84% of the atoms' spin on one Fe, it has 4 O at 1.92 Å. At a charge of +4, with six unpaired electrons and 70% of the atoms' spin on one Fe, it has 5 O at 1.92 to 2.16 Å. At a charge of 0, with four unpaired electrons and 67% of the atoms' spin on one Fe, it has 8 O at 2.20 to 2.34 Å. At a charge of +5, with seven unpaired electrons and 60% of the atoms' spin on one Fe, it has 6 O at 1.93 to 2.22 Å.", "The defect's own relaxation in DD-RSH-CAM gained 0.80 eV at +6, 1.23 eV at +5, 0.94 eV at +4, 2.27 eV at +3, 0.04 eV at +2, 0.05 eV at +1 and 0.77 eV at 0.", "At a charge of +3 the defect can capture an electron from the conduction-band bottom, which frees 2.61 eV. The atoms then move, by 6.1 amu^½ Å in mass-weighted distance, and give 1.00 eV to phonons, so the emission peaks at 1.61 eV. Of that relaxation, 0.21 eV is the correction for the cell's size, mostly for the ions' polarisation beyond it. The motion and its forces are only those within the cell. By the forces that set off that motion, the phonons' mean energy is 60 meV. That makes the band 0.58 eV wide at half its height in the cold, and 0.64 eV at 300 K. The two states' parabolas cross 0.65 eV up, which is the classical barrier to capture without light. Any error in DD-RSH-CAM's gap passes into these energies. Stiff modes rule the phonons' mean energy, and far softer ones the atoms' motion, so that Huang–Rhys factor can't be trusted. This isn't the light of a transition within Fe's own d or f shells, which wasn't calculated. This hybrid's light, as it's calculated here, wasn't checked against measurement.", "Where Fe has a partly filled d or f shell, its levels are less sure, since its starting structures and spins come from semilocal functionals, and a hybrid too can misplace such a shell. Much of the conduction-band bottom lies on Ce, whose 4f levels r²SCAN misplaces, so the defect's levels are less sure than usual. No run was made at a negative charge, since the search stops where PBEsol shows no level of the defect's own for more electrons, so such a state isn't ruled out. At a charge of +6 the correction for the cell's size is 2.0 eV. It takes the charge as a point, and hasn't been tested here at so high a charge, so what rests on that state is less sure than usual.", "The charges +5 and +4 are stable by 0.11 eV at most, which is within this method's error, so they may not all be stable.", "The search can miss holes that are trapped on separate anions, and the hybrid was given a further start for them only where its notes say so, on one choice of atoms. So a state with several holes may lie lower than any here, by some tenths of an eV or more, which would move or add levels on the valence band's side."]}, "run_times": ["HSE06 single point, with a search for lower states, in our DFT code, 2 runs (60 to 61 atoms): 368 to 972 s each on 8 vCPUs (AMD EPYC).", "HSE06 relaxation, with a search for lower states, in our DFT code, 19 runs (60 to 61 atoms): 157 to 13,481 s each on 8 vCPUs (AMD EPYC, Intel Xeon).", "HSE06 band edges of the host in our DFT code (3 atoms): 9 s on 16 vCPUs (AMD EPYC).", "DD-RSH-CAM single point, with a search for lower states, in our DFT code, 2 runs (60 to 61 atoms): 804 to 2,451 s each on 8 vCPUs (AMD EPYC, Intel Xeon).", "DD-RSH-CAM relaxation, with a search for lower states, in our DFT code, 18 runs (60 to 61 atoms): 226 to 23,876 s each on 8 vCPUs (AMD EPYC, Intel Xeon).", "DD-RSH-CAM band edges of the host in our DFT code (3 atoms): 10 s on 16 vCPUs (AMD EPYC).", "HSE06 single point of a reference in our DFT code (1 atoms): 72 s on 8 vCPUs (AMD EPYC).", "r²SCAN single point, with a search for lower states, in our DFT code, 7 runs (60 to 61 atoms): 41 to 354 s each on 8 vCPUs (AMD EPYC, Intel Xeon).", "r²SCAN single point of a reference in our DFT code (1 atoms): 8 s on 8 vCPUs (AMD EPYC)."]}